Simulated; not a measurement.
{"formula": "Mg2(O2)F5", "space_group": "Cmmm", "property": "electric field gradients and quadrupole couplings", "method": {"name": "r²SCAN", "program": "dft", "known_error": "In our tests on 74 crystals, none a known magnet or with a U, 83 quadrupole couplings lay typically 10% from the measured ones, but small ones can be far off, and in four salts with nearly degenerate d orbitals Fe's Mössbauer splittings were mostly 1.6 to 3 times too large."}, "notes": ["The gradients are for atoms at rest. Vzz is the tensor's principal value of largest size. A coupling is the size of eQVzz/h, for the isotope's tabulated quadrupole moment Q (Stone, IAEA, INDC(NDS)-0833, 2021). A site's number counts its element's sites in the structure's order.", "The gradients are those of the magnetic state, whose order, uneven filling of the orbitals or slight distortion can give a site a gradient or an asymmetry that the structure's symmetry forbids. Where it makes a site's atoms differ, the largest is given. An NQR line leaves out the hyperfine field of that order, which would split it.", "The remaining notes are on the crystal's structure and ground state.", "r²SCAN can choose the wrong magnetic order, or give one to a crystal that really has none."], "caution": "The crystal's structure or ground state is in some doubt; see the notes after the results.", "structure": {"cell": {"a": 3.917, "b": 12.561, "c": 4.015}, "sites": [["Mg", "4i", 0, 0.1541, 0], ["O", "4j", 0, 0.4545, 0.5], ["F", "2a", 0, 0, 0], ["F", "4i", 0, 0.3164, 0], ["F", "4j", 0, 0.145, 0.5]], "relaxed_in": "r²SCAN", "starting_structure": "a calculated one from the Alexandria database"}, "values": {"sites": {"Mg": {"Vzz_1e21_V_per_m2": -0.5, "asymmetry": 0.02, "Vzz_axis": "along b (towards a neighbouring F)", "isotope": "25Mg", "quadrupole_coupling_size_MHz": 2.39, "highest_NQR_line_MHz": 0.717}, "O": {"Vzz_1e21_V_per_m2": -15.6, "asymmetry": 0.18, "isotope": "17O", "quadrupole_coupling_size_MHz": 9.63, "highest_NQR_line_MHz": 2.87}, "F1": {"Vzz_1e21_V_per_m2": 5.43, "asymmetry": 0.54}, "F2": {"Vzz_1e21_V_per_m2": -4.31, "asymmetry": 0.59}, "F3": {"Vzz_1e21_V_per_m2": -1.91, "asymmetry": 0.01}}}, "ground_state": {"method": "r²SCAN", "program": "dft", "energy_above_hull_meV_per_atom": 50, "magnetic_order": "ferromagnetic", "kind_of_order_is_decided_in_this_method": false}, "notes_on_the_results": {"notes": ["The remaining notes are on the crystal's structure and ground state.", "The crystal's relaxation began in space group C2/m with 9 atoms in the primitive cell, and ended within 0.03 Å of the higher symmetry of space group Cmmm.", "The magnetic order is undecided, since the lowest states are too close to rank with confidence.", "Where a spin is spread over several atoms, as here, the gap in r²SCAN was typically about half of HSE06's in our tests."]}, "run_times": {"this_property": ["r²SCAN single point with electric field gradients (9 atoms, 400 k-points, spin-polarised): 13 s on 16 vCPUs (AMD EPYC)."]}}